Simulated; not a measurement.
{"formula": "Ba4Ag3Ge20", "space_group": "Pm-3n", "property": "the elastic constants, and the bulk, shear and Young's moduli, in a hybrid", "method": {"name": "small strains in a hybrid, starting from the crystal as relaxed in PBE0", "program": "dft", "run_in": "PBE0", "as_run": ["The DFT code strained the relaxed crystal in PBE0. Its stresses are corrected for a coarse k-mesh by runs of r²SCAN. r²SCAN has next to no gap there, so that correction is rough. With unscreened exchange a metal's shear constants may be further off. In our tests of HSE06 on six metals, a third fewer k-points along each axis of the coarse mesh moved the bulk modulus by up to 1% and the shear modulus by up to 17%."], "by_quantity": ["elastic constant C₁₁, elastic constant C₁₂, elastic constant C₁₃, elastic constant C₃₃, elastic constant C₄₄, elastic constant C₆₆, isotropic Poisson's ratio, isotropic shear modulus, isotropic Young's modulus: PBE0; perhaps far from converged in the k-mesh"], "in_general": "The crystal is strained slightly along each independent direction, in the hybrid that relaxed it and its own magnetic order. Each cell's atoms are relaxed on a coarse k-mesh, and r²SCAN's change of stress on a fine one corrects for that, except in a magnetic or correlated insulator, or where a strain nearly closes r²SCAN's gap. The moduli are Hill's means at 0 K. The DFT code relaxes the crystal and each strained cell's atoms, and gives the stresses. Our own scripts combine them and fit the constants.", "caveats": ["A hybrid's shear constants of a metal may be far from converged on this k-mesh, and any instability may be the mesh's. In one test in PBE0, C₁₁ − C₁₂ ran from −29 to +86 GPa over five meshes.", "Those differ slightly, which adds to the error of any difference between the runs, and can by itself fail a check."]}, "caution": "Some of these results are doubtful; see the notes after them.", "structure": {"cell": {"a": 10.886}, "sites": [["Ba", "2a", 0, 0, 0], ["Ba", "6c", 0.25, 0, 0.5], ["Ag", "6d", 0.25, 0.5, 0], ["Ge", "16i", 0.1833, 0.1833, 0.1833], ["Ge", "24k", 0, 0.1151, 0.3059]], "relaxed_in": "PBE0", "starting_structure": "a calculated one from the Materials Project"}, "values": {"bulk_modulus_in_GPa": 61, "shear_modulus_in_GPa": 21, "Young's_modulus_in_GPa": 57}, "notes_on_the_results": {"notes": ["The DFT code strained the relaxed crystal in PBE0. Its stresses are corrected for a coarse k-mesh by runs of r²SCAN. r²SCAN has next to no gap there, so that correction is rough. With unscreened exchange a metal's shear constants may be further off. In our tests of HSE06 on six metals, a third fewer k-points along each axis of the coarse mesh moved the bulk modulus by up to 1% and the shear modulus by up to 17%.", "Elastic constants in GPa (atoms relaxed under strains of about 2%): C₁₁ = 82.6, C₁₂ = 50.0, C₄₄ = 25.1.", "A polycrystal, by Hill's mean: bulk modulus 60.8 GPa, shear modulus 21.1 GPa, Young's modulus 56.8 GPa, Poisson's ratio 0.34.", "A strain moves atoms by up to 0.16 Å, so a constant may depend on the strain's size.", "Held at PBE0's lattice and not its own, and with its atoms relaxed, r²SCAN gives a bulk modulus of 59.9 GPa and a shear modulus of 26.7 GPa."]}, "run_times": {"this_calculation": ["r²SCAN relaxation in a fixed cell for the elastic constants, 3 runs (54 atoms, 6×6×6 k-mesh): from 8.4 min (4 steps) to 50 min (7 steps) on 16 vCPUs (Intel Xeon), summing to 1.7 h.", "PBE0 relaxation in a fixed cell for the elastic constants (54 atoms, 4 k-points, 9 steps): 97 min on 32 vCPUs (Intel Xeon).", "PBE0 relaxation in a fixed cell for the elastic constants (54 atoms, 4 k-points, 5 steps): 2.0 min on 32 vCPUs (Intel Xeon).", "r²SCAN single point for the elastic constants, 2 runs (54 atoms, 4 k-points): 31 s each on 4 vCPUs (Intel Xeon).", "r²SCAN single point for the elastic constants, 2 runs (54 atoms, 6×6×6 k-mesh): 6.0 to 13 min each on 16 vCPUs (Intel Xeon).", "Together these used 85 vCPU-hours."]}}